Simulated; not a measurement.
{"formula": "NO3Br", "space_group": "P2_12_12_1", "property": "Seebeck coefficient against doping and temperature", "of": {"carriers": "electrons"}, "method": {"name": "Boltzmann equation at a constant relaxation time, on HSE06's bands with spin–orbit coupling, as our own script fitted them to its levels and r²SCAN's", "program": "The DFT code and BoltzTraP2 26.3.1", "known_error": "In our only tests with gaps over 1 eV in r²SCAN, on three oxides and TiCoSb, whose gaps reach 2.2 eV, it fell short of all 14 measured coefficients, typically by a third. Our checks add no k-points between the lines that a note describes, so a value can occasionally be off by several times what they show, above all where many bands cross near an edge, as in a supercell."}, "notes": ["Each mass is that of one parabolic band with as many electrons and the same conductivity or Seebeck coefficient.", "While one sign of carrier conducts, the coefficient depends on how the relaxation time changes with energy, and not on its length. The second set of values has scattering in proportion to the density of states, which in doped crystals missed measurements by more, nearly always falling short, and sometimes had the wrong sign.", "Doping only moves the Fermi level in the static crystal's bands, which is crude at 10²¹ per cm³. Phonon drag and polarons are left out, and whether the crystal can be so doped or so heated isn't calculated.", "The remaining notes are on the crystal's structure and ground state.", "The gap in r²SCAN+rVV10 is typically 20 to 30% too narrow, by our tests."], "caution": "Some of these results are doubtful; see the notes after them.", "structure": {"cell": {"a": 4.078, "b": 6.507, "c": 11.492}, "sites": [["N", "4a", 0.1722, 0.0131, 0.4719], ["Br", "4a", 0.2394, 0.0202, 0.2308], ["O", "4a", 0.0287, 0.0745, 0.5618], ["O", "4a", 0.0319, 0.0945, 0.3768], ["O", "4a", 0.0988, 0.1008, 0.9669]], "relaxed_in": "r²SCAN+rVV10", "starting_structure": "a calculated one from the Materials Project"}, "values": {"net_doping_per_cm3": [1e+18, 1e+19, 1e+20, 1e+21], "seebeck_coefficient_microvolt_per_K": {"300 K": [-645, -447, -252, -95], "600 K": [-736, -538, -341, -159], "900 K": [-781, -583, -385, -192]}, "seebeck_coefficient_with_scattering_by_density_of_states_microvolt_per_K": {"300 K": [-608, -410, -216, -51], "600 K": [-693, -495, -299, -128], "900 K": [-755, -557, -360, -181]}, "seebeck_coefficient_by_axis_microvolt_per_K": {"a": {"300 K": [-625, -427, -233, null], "600 K": [null, null, null, null], "900 K": [null, null, null, null]}, "b": {"300 K": [-632, -434, -238, -59], "600 K": [-691, -493, -294, -97], "900 K": [-719, -521, -322, null]}, "c": {"300 K": [-646, -448, -253, -96], "600 K": [-738, -540, -343, -161], "900 K": [-783, -585, -387, -194]}}, "conductivity_over_relaxation_time_1e18_per_ohm_m_s": {"300 K": [0.04, 0.4, 4.0, 37], "600 K": [0.038, 0.38, 3.7, 36], "900 K": [0.036, 0.36, 3.6, 35]}, "conductivity_over_relaxation_time_by_axis_1e18_per_ohm_m_s": {"a": {"300 K": [0.0025, 0.025, 0.24, null], "600 K": [null, null, null, null], "900 K": [null, null, null, null]}, "b": {"300 K": [0.0038, 0.038, 0.37, 2.9], "600 K": [0.0029, 0.029, 0.28, 2.2], "900 K": [0.0021, 0.021, 0.21, null]}, "c": {"300 K": [0.11, 1.1, 11, 110], "600 K": [0.11, 1.1, 11, 100], "900 K": [0.1, 1.0, 10, 100]}}, "fermi_level_above_the_conduction_band_bottom_eV": {"300 K": [-0.13, -0.07, -0.01, 0.1], "600 K": [-0.32, -0.2, -0.07, 0.08], "900 K": [-0.52, -0.34, -0.16, 0.05]}, "conductivity_mass_in_electron_masses": {"300 K": [0.71, 0.71, 0.71, 0.75], "600 K": [0.75, 0.75, 0.75, 0.78], "900 K": [0.79, 0.79, 0.79, 0.81]}, "seebeck_mass_in_electron_masses": {"300 K": [3.2, 3.2, 3.2, 3.4], "600 K": [3.3, 3.3, 3.3, 3.3], "900 K": [3.1, 3.1, 3.1, 3.0]}, "highest_power_factor_over_relaxation_time_1e10_W_per_m_K2_s": {"300 K": 34, "600 K": 91, "900 K": 130}, "doping_at_that_power_factor_per_cm3": {"300 K": 1e+21, "600 K": 1e+21, "900 K": 1e+21}, "seebeck_coefficient_at_that_power_factor_microvolt_per_K": {"300 K": -95, "600 K": -159, "900 K": -192}, "with_a_coefficient_of_at_least_100_microvolt_per_K": {"highest_power_factor_over_relaxation_time_1e10_W_per_m_K2_s": {"300 K": 33}, "doping_at_that_power_factor_per_cm3": {"300 K": 9e+20}, "seebeck_coefficient_at_that_power_factor_microvolt_per_K": {"300 K": -102}}, "gap_of_these_bands_eV": 3.6}, "ground_state": {"method": "r²SCAN+rVV10", "program": "dft", "energy_above_hull_meV_per_atom": 39, "magnetic_order": "none"}, "notes_on_the_results": {"notes": ["The bands are r²SCAN's, corrected by a fit to HSE06's own levels at 38 k-points. Near the edges the fit misses a point that is left out of it by about 1 meV, on average.", "The bands have a gap of 3.60 eV, against a gap of 2.44 eV in r²SCAN with spin–orbit coupling.", "Within 0.3 eV of their bottom, the conduction bands have minima at a point near k = (0.18, 0, 0) (2 valleys), at the zone-boundary point k = (0, 0.5, 0) (one valley, in one spin–orbit branch, 0.12 eV higher) and at the zone-boundary point k = (0.5, 0, 0) (one valley, 0.15 eV higher). Here k is in the reciprocal axes of the conventional cell. Valleys with a barrier of under 15 meV between them count as one. Where the coupling parts the spins, a valley that is named for a point may lie beside it. Where two bands cross, the interpolation can make the crossing look like a valley.", "The sums count the calculated bands' states within 1.2 eV of the band edges, with BoltzTraP2's limit on the Fermi function's argument (fd._FD_XMAX) set to 60. For the second set, our script finds the mean squared velocity at each energy in bins of 0.005 meV, on up to eight randomly shifted k-meshes.", "BoltzTraP2 interpolated the bands from 1,854 k-points that symmetry leaves distinct, and misses further points near the edges by about 1 meV. The crystal's lattice planes lie up to 11.5 Å apart, so each k-point near a band edge was put on a line of 16 across the zone, at right angles to those planes. As a check, the sums were repeated with lines of half as many, and with a Fourier series that is smoother from one line to the next, each time with other random shifts. That changes the given tables of Seebeck coefficients and conductivities by 2% or less, with a coefficient's size taken as at least 86 μV/K and at most 500. The values along an axis are null wherever it conducts under 2% as well as the best, since the fit's errors of a few meV can exceed the bands' own dispersion along it.", "The values without an axis are for grains of all orientations side by side. It can conduct under 5% as well along a and along b as it does at best, so the coefficient there is of little use.", "The highest power factor is sought among the dopings of 10¹⁷ to 10²¹ per cm³ that give the coefficient the carriers' own sign, and leave the Fermi level within 0.5 eV of the gap. At 300, 600 and 900 K it is still rising at one of those limits. At 300 K its coefficient is under 100 μV/K in size, so the carriers' own conduction of heat would leave a poor thermoelectric."]}, "run_times": {"this_property": ["r²SCAN single point, 2 runs (20 atoms): 15 s (30 k-points) and 32 s (120 k-points) on 4 vCPUs (AMD EPYC).", "r²SCAN single point with band energies (20 atoms, 30 k-points, bands at 73 k-points): 13 s on 16 vCPUs (AMD EPYC).", "r²SCAN single point with band energies (20 atoms, 30 k-points, bands at 11 k-points): 16 s on 4 vCPUs (AMD EPYC).", "r²SCAN+SOC single point with band energies, 8 runs (20 atoms, 30 k-points): from 13 s (bands at 8 k-points) to 54 s (bands at 84 k-points) on 16 vCPUs, summing to 4.9 min.", "Gaussian-process model of a hybrid's correction to the bands, 3 runs: 3 to 4 s each on 4 vCPUs (AMD EPYC), summing to 11 s.", "HSE06+SOC single point with band energies, 2 runs (20 atoms, 18 k-points, light settings): 2.9 min (bands at 12 k-points) and 4.2 min (bands at 18 k-points) on 16 vCPUs (AMD EPYC).", "r²SCAN+SOC single point with band energies, 13 runs (20 atoms, 30 k-points): from 66 s to 7.8 min (both of those: bands at 114 k-points) on 16 vCPUs (Intel Xeon), summing to 34 min.", "BoltzTraP2, band interpolation and Boltzmann transport, 3 runs (20 atoms, 32 bands): from 40 s (947 irreducible k-points) to 59 s (1,854 irreducible k-points) on 4 vCPUs (AMD EPYC), summing to 2.3 min.", "BoltzTraP2, band interpolation and search for valleys (20 atoms, 32 bands, 379 irreducible k-points): 5 s on 4 vCPUs (AMD EPYC).", "Together these used 12 vCPU-hours."]}}